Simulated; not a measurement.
{"formula": "Zn2PN3", "space_group": "Cmc2_1", "property": "the gap and the moments in a hybrid functional", "method": {"name": "a hybrid functional, starting from the crystal as relaxed in r²SCAN", "program": "dft", "settings": {"hybrid": "r2SCAN0"}, "run_in": "r²SCAN0", "as_run": ["The DFT code calculated the crystal as relaxed in r²SCAN, with no atom moved, in r²SCAN0, which has 25% exact exchange at every range, with the rest of exchange and correlation from r²SCAN."], "in_general": "Bands and any moments are made self-consistent in the hybrid from the ground state's magnetic order, with atoms held and without spin–orbit coupling. The less a crystal screens, the more exact exchange it needs. In our tests against 125 nonmagnetic solids' measured gaps, HSE06 was mostly nearer where PBE0 gave under 5 eV, which averaged 0.5 too wide. PBE0 was nearer above. Beyond 6.5 eV both fell short. The DFT code gives the levels and the moments, and our own scripts find the band edges among them."}, "notes": ["The DFT code calculated the crystal as relaxed in r²SCAN, with no atom moved, in r²SCAN0, which has 25% exact exchange at every range, with the rest of exchange and correlation from r²SCAN."], "structure": {"cell": {"a": 9.329, "b": 5.448, "c": 4.931}, "sites": [["Zn", "8b", 0.165, 0.1593, 0], ["P", "4a", 0, 0.3401, 0.4871], ["N", "4a", 0, 0.3811, 0.8335], ["N", "8b", 0.1445, 0.1958, 0.4043]], "relaxed_in": "r²SCAN", "starting_structure": "a calculated one from the Materials Project"}, "values": {"band_gap_by_r²SCAN0_in_eV": 5.18}, "notes_on_the_results": {"notes": ["Band gap (r²SCAN0): 5.18 eV, indirect, from a point near k = (0, 0.67, 0) to Γ. The least direct gap is 6.00 eV, at Γ. r²SCAN's own gap is 3.12 eV, and its least direct gap is 3.85 eV. Here k is in the reciprocal axes of the conventional cell."]}, "run_times": {"this_calculation": ["r²SCAN0 single point (12 atoms, 48 k-points): 18 s on 16 vCPUs (AMD EPYC)."]}}